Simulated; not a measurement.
{"formula": "Ni4GeSb", "space_group": "Cmcm", "property": "relaxed structure and formation energy", "method": {"name": "r²SCAN", "program": "dft", "known_error": "On alloys and other crystals with few anions or none in our tests, it missed measured formation enthalpies by 0.05 eV per atom and volumes by 1.5% on average. Its competing phases and elements may have used any of our builds. Put on one zero, their energies agreed within 0.13 meV per atom in nine of ten, but about one magnetic run in fifty ended in another state."}, "notes": ["A learned potential took the relaxation's first steps, and DFT finished it. No distortion of lower symmetry was looked for, except any that an order of spins or orbitals brings, so the crystal may be unstable against one.", "The values with spin–orbit coupling rest on a further run, with no atom moved. All the others leave it out.", "The hull is built from a list of measured and predicted phases of these elements, in the same method. Most of those were relaxed by a learned potential and then loosely by DFT, which in a few left the potential's cell as it was.", "In our tests the cohesive energies of 22 transition metals missed by 0.4 eV per atom on average, and a compound carries its elements' errors in proportion.", "The states at the Fermi level are averaged over about 0.1 eV.", "A label such as Ni1 counts that element's sites, in the structure's order.", "The formation energy is relative to ferromagnetic fcc Ni, diamond Ge and rhombohedral Sb.", "Our list of phases has no other structure of this formula, so none was compared."], "values": {"formation_energy_eV_per_atom": -0.161, "energy_above_hull_meV_per_atom": 87, "cohesive_energy_eV_per_atom": 4.33, "band_gap_eV": 0.0, "states_at_fermi_level_per_eV_per_atom": 0.61, "unenhanced_sommerfeld_coefficient_mJ_per_K2_per_mol_of_atoms": 1.43, "density_g_per_cm3": 9.1, "volume_Å3_per_atom": 13.05, "magnetic_order": "none", "formation_energy_with_spin_orbit_eV_per_atom": -0.159, "band_gap_with_spin_orbit_eV": 0.0, "states_at_fermi_level_with_spin_orbit_per_eV_per_atom": 0.61, "dimensions_of_bonding": 3, "is_polar": false, "nearest_neighbours_Å": {"Ni–Ge": 2.36, "Ni–Ni": 2.44, "Ni–Sb": 2.56}, "neighbours": {"Ni1": "8 Ni (2 at 2.55, 4 at 2.59 and 2 at 2.62 Å) and 4 Sb at 2.63 Å [cuboctahedron]", "Ni2": "1 Ge at 2.44 Å, 3 Sb (2 at 2.56 and 1 at 2.65 Å) and 8 Ni at 2.59 Å [cuboctahedron]", "Ni3": "3 Ge (1 at 2.36 and 2 at 2.47 Å), 5 Ni at 2.44 to 2.66 Å and 2 Sb at 2.60 Å", "Ge": "7 Ni (2 at 2.36, 1 at 2.44 and 4 at 2.47 Å)", "Sb": "11 Ni at 2.56 to 2.65 Å"}, "shortest_distances_of_other_pairs_Å": {"Ge–Ge": 3.26, "Ge–Sb": 3.48, "Sb–Sb": 3.69}, "lowest_mixture_of_other_formulas": [{"formula": "Ni3Ge", "space_group": "Pm-3m", "share_of_atoms": 0.667, "formation_energy_eV_per_atom": -0.244, "structure_is_from": "the Materials Project"}, {"formula": "NiSb", "space_group": "P6_3/mmc", "share_of_atoms": 0.333, "formation_energy_eV_per_atom": -0.255, "structure_is_from": "the Materials Project"}], "energy_above_that_mixture_meV_per_atom": 87}, "structure": {"cell": {"a": 3.693, "b": 16.599, "c": 5.108}, "sites": [["Ni", "4a", 0, 0, 0], ["Ni", "4c", 0, 0.4226, 0.25], ["Ni", "8f", 0, 0.1581, 0.5108], ["Ge", "4c", 0, 0.2753, 0.25], ["Sb", "4c", 0, 0.5823, 0.25]], "relaxed_in": "r²SCAN", "before_relaxation": {"source": "a calculated one from the Alexandria database", "space_group": "Cmcm", "cell": {"a": 3.73, "b": 16.778, "c": 5.168}, "sites": [["Ni", "4a", 0, 0, 0], ["Ni", "4c", 0, 0.4224, 0.25], ["Ni", "8f", 0, 0.158, 0.5109], ["Ge", "4c", 0, 0.2751, 0.25], ["Sb", "4c", 0, 0.5823, 0.25]]}}, "notes_on_the_results": {"notes": ["No lower state came from starting with parallel or opposed spins. The first, coarse run had moments, which died in the relaxation."]}, "run_times": {"relaxation_and_ground_state": ["The learned potential PET-OMat, first guess at the structure, which DFT may not use (12 atoms): 8 s on 4 vCPUs (AMD EPYC).", "r²SCAN single point, 8 runs (12 atoms): from 18 s (288 k-points, light settings) to 44 s (560 k-points) on 4 vCPUs (Intel Xeon), summing to 3.9 min.", "r²SCAN single point, 4 runs (spin-polarised, light settings): from 25 s (12 atoms, 240 k-points) to 2.0 min (24 atoms, 144 k-points) on 16 vCPUs (Intel Xeon), summing to 4.7 min.", "r²SCAN relaxation, 2 runs (12 atoms, 280 k-points, spin-polarised, 6 steps): 31 to 35 s each on 16 vCPUs (Intel Xeon).", "r²SCAN single point with band energies (12 atoms, 336 k-points, bands at 239 k-points): 24 s on 16 vCPUs (Intel Xeon).", "r²SCAN single point with density of states (12 atoms, 120 k-points, 960-point k-mesh for the density of states): 14 s on 16 vCPUs (Intel Xeon).", "r²SCAN+SOC single point with density of states (12 atoms, 120 k-points, 960-point k-mesh for the density of states): 74 s on 16 vCPUs (Intel Xeon).", "Together these used 2.3 vCPU-hours."]}}